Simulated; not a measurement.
{"formula": "CuGa3As2Se2", "space_group": "P-4m2", "property": "dielectric response", "method": {"name": "r²SCAN perturbation theory, at 0 K", "program": "dft", "known_error": "In our tests against measurements, in r²SCAN, electronic permittivities were typically 5% off (81 crystals)."}, "notes": ["The remaining notes are on the crystal's structure and ground state.", "r²SCAN puts Cu's and Ag's filled d levels too high, so such a compound's gap is typically 0.6 to 1.1 eV too narrow, and can close."], "caution": "Some of these results are doubtful; see the notes after them.", "values": {"static_permittivity": null, "electronic_permittivity": null, "ionic_permittivity": null, "refractive_index": null, "principal_refractive_indices": null, "birefringence": null, "reflectance_below_the_gap": null, "electronic_polarisability_Å3_per_formula_unit": null, "static_permittivity_tensor": null, "electronic_permittivity_tensor": null, "born_charges_e": null, "infrared_active_frequencies_cm-1": null, "permittivity_that_each_adds": null, "other_optical_frequencies_cm-1": null, "highest_polar_longitudinal_frequency_cm-1": null}, "structure": {"cell": {"a": 3.976, "c": 11.282}, "sites": [["Cu", "1a", 0, 0, 0], ["Ga", "1d", 0, 0, 0.5], ["Ga", "2f", 0.5, 0.5, 0.2484], ["As", "2g", 0, 0.5, 0.3737], ["Se", "2g", 0, 0.5, 0.8801]], "relaxed_in": "r²SCAN", "starting_structure": "a calculated one, made by putting other elements into a structure from the Materials Project or the Crystallography Open Database and relaxing it with the learned potential PET-OMat"}, "ground_state": {"method": "r²SCAN", "program": "dft", "energy_above_hull_meV_per_atom": 9, "magnetic_order": "none"}, "notes_on_the_results": {"notes": ["The k-mesh may be coarse for the vibrations. It wasn't refined further, since a small error in their forces would change the static permittivity by under 4%.", "The numbers that follow are only as calculated, and are too unsure to count as results. In r²SCAN the least direct gap is only 0.30 eV, which is too small for us to rely on the response to a field.", "Electronic permittivity ε∞, with the ions held: 11.41 in the plane of a and b and 11.45 along c, with a mean of 11.43. Well below the gap and above the vibrations, the mean gives a refractive index of 3.380, and the birefringence is 0.006, with the higher index for a field along c. The least direct gap is only 0.30 eV in r²SCAN, whose gaps are usually too narrow, so the electronic permittivity and the figures that follow from it may be too large. In our tests r²SCAN's ε∞ was 7% above measurement in GaAs, but 29% in Cu₂O, whose band edge has d states.", "Born charges in e, as means over directions: Cu +1.05, Ga1 +1.98, Ga2 +2.44 (principal values +2.21, +2.50 and +2.62), As −2.05, Se −1.90 (principal values −2.81, −1.65 and −1.25).", "Static permittivity, with the ions free and the cell held: 14.0 in the plane of a and b and 13.1 along c, with a mean of 13.7. Of the 2.32 that the ions add to the mean permittivity, 0.72 comes from the vibration at 265 cm⁻¹ (kinetic energy 52% As and 48% Ga), 0.68 from that at 215 cm⁻¹ (54% Se and 46% Ga) and 0.29 from that at 273 cm⁻¹ (53% Ga and 47% As). The lowest vibration that adds 0.1 or more is at 186 cm⁻¹ (55% Se and 43% Cu), and adds 0.29. The polar vibrations' mean frequency, weighted by what each adds and taken over inverse squares, is 228 cm⁻¹. That leaves out those under 170 cm⁻¹, which together add only 0.09.", "Optical vibrations at Γ, without the longitudinal shift, in cm⁻¹: 58* (×2), 67* (×2), 79* (×2), 119, 119*, 170*, 186* (×2), 211, 215* (×2), 251*, 255* (×2), 265* (×2), 273*, 278. Those marked * are infrared-active. The lowest optical vibration's kinetic energy is 45% Cu, 31% Se, 13% Ga and 11% As, and the highest one's 57% Ga, 27% As and 15% Se. With the field that a long polar wave brings, the highest frequency in any direction is 285 cm⁻¹, and that vibration's kinetic energy is 53% Ga and 44% As."]}, "run_times": {"this_property": ["r²SCAN DFPT Γ-point phonons, permittivity and Born charges with their ground state (8 atoms, 200 k-points, 1,600-point k-mesh for the density and further k-points of its own for the field's response): 79 s on 16 vCPUs (AMD EPYC)."]}}